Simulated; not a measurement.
{"material": "amorphous Sm₀.₇Mg₀.₃O₁.₃₅ on GaN", "family": "amorphous insulators on GaN and silicon carbide", "design": {"channel": "GaN", "host": "Sm", "guest": "Mg", "share": 0.3, "nitrogen": 0}, "what": "one cell of amorphous Sm₀.₇Mg₀.₃O₁.₃₅", "formula": "Mg13Sm30O58", "method": "Quenched from the melt with the learned potential PET-MAD, which also gave the vibrations, and relaxed with its cell in r²SCAN (our DFT code). The gap with vibrations is from one snapshot, so its difference from the gap at rest is noisy. A gap is at Γ. It passes over one filled level for every 20 anions, and up to as many empty ones that are spread over fewer than ten atoms. The optical permittivity is from r²SCAN in VASP.", "check_against_measurements": {"summary": "Barriers for holes were compared with 18 photoemission values from three groups, mostly of simple oxides on GaN. A change of insulator within one group's values was 0.63 eV off, against 1.03 eV for predicting no change, but among the metal oxides alone it was hardly better than predicting no change. Barriers for electrons failed the same check (1.6 eV off, no better than no change), and oxynitrides, the interface's own dipole and the other properties are unchecked.", "properties": {"barrier for holes": {"bar": "missed, with an error in a change of 0.63 eV, where 0.5 was allowed and predicting no change gives 1.03", "least_change_taken_as_resolved": "0.65 eV"}}, "failed": {"barrier for electrons": "an error in a change of 1.63 eV, against a bar of 0.50 and 1.60 for predicting no change"}}, "known_limit": "Against 12 measured cases on GaN and SiC, ten of this method's conduction edges were within about 0.8 eV, as often high as low. MgO's was about 3 eV too low, and that of an oxide of Al and Ti 1.5 eV too high. So a change in the barrier for electrons between insulators was no better than predicting none. Where our DFT code holds a lanthanide's 4f shell in the core, it uses pslibrary's PAW files with an added f projector. That projector was set by agreement with VASP, so a repeat in VASP isn't wholly independent.", "caveats": ["The learned potential treated Sm as Y. DFT has Sm with its 4f shell in the core, so the edges leave out any 4f levels.", "By our own rule, a cell is partly crystallised if its cations' strongest Bragg peak is over half a perfect crystal's. Glassy ones have 0.15 to 0.4 of it, and some lie between.", "The hybrid's gaps of these glasses can miss those of real films by about 2 eV either way. Silica's is 9.9 eV against a measured 8.9 (Afanas'ev and Stesmans, 2000), and MgO's barriers on GaN are 2.3 eV for holes and 0.1 for electrons, against a measured 1.2 and 2.8 (Supardan and colleagues, 2019)."], "quench_ps": 13.8, "partly_crystallised": false, "density_g_cm3": 6.109, "optical_permittivity_zz": 3.694, "gap_ev": {"r2scan": 3.764, "hse06": 4.717, "dielectric_dependent_pbe0": 5.629, "dielectric_dependent_pbe0_with_vibrations": 5.444}, "cations": {"Mg": {"anions_around": 4.077, "median_bond_angstrom": 2.008}, "Sm": {"anions_around": 6.033, "median_bond_angstrom": 2.333}}, "largest_force_left_ev_angstrom": 0.048, "structure_from_learned_potential": {"lattice_angstrom": [[11.335, 0.0, 0.0], [0.0, 11.335, 0.0], [0.0, 0.0, 11.335]], "sites_fractional": [["Mg", 0.1765, 0.6766, 0.6629], ["Mg", 0.879, 0.281, 0.2387], ["O", 0.0261, 0.4018, 0.051], ["Sm", 0.5047, 0.0806, 0.2473], ["Sm", 0.4637, 0.6859, 0.7438], ["O", 0.3901, 0.7011, 0.4089], ["O", 0.3128, 0.1832, 0.2226], ["Sm", 0.0323, 0.8413, 0.1086], ["O", 0.6453, 0.6923, 0.3099], ["O", 0.4196, 0.9421, 0.1221], ["Mg", 0.3007, 0.9416, 0.753], ["O", 0.9391, 0.1489, 0.5934], ["O", 0.4704, 0.525, 0.623], ["Sm", 0.1194, 0.5202, 0.9031], ["Sm", 0.4125, 0.5192, 0.0005], ["Mg", 0.6655, 0.5166, 0.2558], ["Sm", 0.5118, 0.3223, 0.5], ["Sm", 0.545, 0.9709, 0.5107], ["O", 0.6236, 0.4596, 0.4178], ["O", 0.0941, 0.5865, 0.3107], ["Mg", 0.2501, 0.0312, 0.2943], ["O", 0.5819, 0.7903, 0.6045], ["O", 0.1663, 0.9445, 0.1789], ["O", 0.1656, 0.04, 0.4478], ["O", 0.2191, 0.5348, 0.5787], ["Sm", 0.0235, 0.9707, 0.5783], ["O", 0.4636, 0.1476, 0.4529], ["O", 0.912, 0.9217, 0.4243], ["Mg", 0.7933, 0.0505, 0.441], ["O", 0.4477, 0.3209, 0.9554], ["Sm", 0.7304, 0.8671, 0.7332], ["Sm", 0.769, 0.1541, 0.7268], ["O", 0.9295, 0.1995, 0.837], ["Sm", 0.8921, 0.5799, 0.6878], ["Sm", 0.6163, 0.2889, 0.06], ["O", 0.7121, 0.0147, 0.5975], ["O", 0.719, 0.5118, 0.6527], ["O", 0.3446, 0.4071, 0.4099], ["O", 0.109, 0.7892, 0.5385], ["Sm", 0.1526, 0.2726, 0.1262], ["Sm", 0.4617, 0.7749, 0.2332], ["O", 0.7119, 0.0182, 0.8601], ["O", 0.6116, 0.0932, 0.0774], ["O", 0.1772, 0.0722, 0.7188], ["Sm", 0.5917, 0.4066, 0.7521], ["Sm", 0.692, 0.6684, 0.9609], ["O", 0.581, 0.8005, 0.8466], ["O", 0.9632, 0.4424, 0.8039], ["O", 0.3585, 0.6619, 0.1265], ["Sm", 0.2926, 0.8431, 0.4925], ["Sm", 0.5415, 0.9477, 0.9701], ["O", 0.836, 0.6842, 0.5292], ["Sm", 0.7952, 0.3734, 0.4758], ["Sm", 0.13, 0.4356, 0.4336], ["O", 0.8465, 0.2047, 0.3864], ["O", 0.7962, 0.5246, 0.0388], ["Sm", 0.2929, 0.1479, 0.5572], ["O", 0.3084, 0.5636, 0.8361], ["O", 0.9367, 0.93, 0.7458], ["Mg", 0.2678, 0.9848, 0.0396], ["O", 0.6968, 0.2962, 0.8665], ["O", 0.0829, 0.6473, 0.0579], ["O", 0.5613, 0.2627, 0.2488], ["O", 0.6556, 0.9822, 0.3429], ["O", 0.8682, 0.9444, 0.0912], ["O", 0.6707, 0.2796, 0.6062], ["O", 0.3786, 0.9815, 0.6061], ["Mg", 0.2078, 0.5996, 0.1737], ["Sm", 0.4024, 0.3607, 0.2374], ["Sm", 0.3264, 0.2112, 0.859], ["Sm", 0.0519, 0.0554, 0.865], ["O", 0.0582, 0.6557, 0.7754], ["O", 0.5592, 0.5586, 0.8743], ["O", 0.4054, 0.2883, 0.6778], ["Sm", 0.7525, 0.8518, 0.2285], ["O", 0.9063, 0.7336, 0.2272], ["O", 0.6262, 0.8014, 0.0918], ["O", 0.1029, 0.8861, 0.9339], ["O", 0.1832, 0.1417, 0.9848], ["O", 0.3061, 0.7813, 0.6884], ["Sm", 0.9715, 0.7344, 0.4112], ["Mg", 0.7784, 0.0734, 0.0224], ["Mg", 0.3079, 0.4418, 0.7018], ["Sm", 0.8683, 0.3571, 0.9456], ["O", 0.5461, 0.4698, 0.137], ["O", 0.1473, 0.2721, 0.5328], ["O", 0.9641, 0.4365, 0.5517], ["O", 0.8281, 0.4436, 0.2868], ["O", 0.8134, 0.2341, 0.088], ["O", 0.3954, 0.9365, 0.3558], ["Mg", 0.0247, 0.1862, 0.4317], ["Mg", 0.3656, 0.5576, 0.488], ["O", 0.3725, 0.0149, 0.8886], ["Mg", 0.9867, 0.7931, 0.8383], ["Sm", 0.0378, 0.2993, 0.6912], ["Sm", 0.6468, 0.6387, 0.5023], ["Sm", 0.9439, 0.5483, 0.1652], ["O", 0.825, 0.7195, 0.8281], ["O", 0.1935, 0.3476, 0.8031], ["O", 0.055, 0.2894, 0.2918], ["O", 0.2636, 0.4344, 0.1166]]}, "structure_after_r2scan": {"lattice_angstrom": [[11.692, 0.153, 0.029], [0.153, 11.51, -0.131], [0.029, -0.131, 11.627]], "sites_fractional": [["Mg", 0.1721, 0.6841, 0.6626], ["Mg", 0.8742, 0.2742, 0.237], ["O", 0.0298, 0.4013, 0.0466], ["Sm", 0.5073, 0.0801, 0.2496], ["Sm", 0.459, 0.6892, 0.7474], ["O", 0.402, 0.696, 0.4177], ["O", 0.314, 0.1837, 0.2301], ["Sm", 0.0346, 0.8443, 0.1127], ["O", 0.6467, 0.687, 0.3092], ["O", 0.418, 0.9468, 0.1219], ["Mg", 0.3029, 0.9477, 0.7485], ["O", 0.9365, 0.1552, 0.584], ["O", 0.4707, 0.5283, 0.6228], ["Sm", 0.1196, 0.5253, 0.9017], ["Sm", 0.4119, 0.5195, 0.004], ["Mg", 0.6642, 0.5133, 0.2592], ["Sm", 0.514, 0.3208, 0.4994], ["Sm", 0.548, 0.9672, 0.5111], ["O", 0.6232, 0.4563, 0.4163], ["O", 0.0946, 0.5841, 0.31], ["Mg", 0.2556, 0.0269, 0.2911], ["O", 0.5744, 0.7927, 0.6102], ["O", 0.1671, 0.9645, 0.1681], ["O", 0.1782, 0.0256, 0.4457], ["O", 0.222, 0.5386, 0.5847], ["Sm", 0.0259, 0.974, 0.5754], ["O", 0.4653, 0.144, 0.4515], ["O", 0.9148, 0.9238, 0.4222], ["Mg", 0.7933, 0.0488, 0.4396], ["O", 0.4492, 0.3189, 0.9628], ["Sm", 0.7301, 0.8626, 0.7291], ["Sm", 0.7747, 0.1495, 0.7258], ["O", 0.9353, 0.2011, 0.8277], ["Sm", 0.8911, 0.5822, 0.6872], ["Sm", 0.6213, 0.2902, 0.0622], ["O", 0.7159, 0.0115, 0.5933], ["O", 0.7191, 0.5106, 0.6498], ["O", 0.3428, 0.4086, 0.4167], ["O", 0.1079, 0.7856, 0.536], ["Sm", 0.1525, 0.2709, 0.1303], ["Sm", 0.4634, 0.7705, 0.2352], ["O", 0.7136, 0.0172, 0.8607], ["O", 0.6166, 0.0917, 0.0801], ["O", 0.1775, 0.0727, 0.7153], ["Sm", 0.5932, 0.4066, 0.7501], ["Sm", 0.6932, 0.6674, 0.9613], ["O", 0.5848, 0.7987, 0.8465], ["O", 0.9649, 0.4454, 0.8038], ["O", 0.3502, 0.6583, 0.1379], ["Sm", 0.2928, 0.8433, 0.4933], ["Sm", 0.5414, 0.9487, 0.9697], ["O", 0.8245, 0.6973, 0.5383], ["Sm", 0.7956, 0.3703, 0.4763], ["Sm", 0.1327, 0.4387, 0.4365], ["O", 0.8438, 0.1982, 0.3801], ["O", 0.797, 0.5216, 0.0406], ["Sm", 0.2933, 0.1494, 0.5497], ["O", 0.3111, 0.5619, 0.838], ["O", 0.9363, 0.934, 0.7415], ["Mg", 0.2765, 0.9994, 0.0429], ["O", 0.6991, 0.2956, 0.8653], ["O", 0.0852, 0.6456, 0.0637], ["O", 0.5604, 0.264, 0.2512], ["O", 0.6587, 0.9828, 0.3453], ["O", 0.8613, 0.9372, 0.0921], ["O", 0.6732, 0.2771, 0.6042], ["O", 0.3797, 0.9833, 0.607], ["Mg", 0.2032, 0.595, 0.1751], ["Sm", 0.4013, 0.3653, 0.2406], ["Sm", 0.3316, 0.2153, 0.8561], ["Sm", 0.0579, 0.0561, 0.8661], ["O", 0.0573, 0.6605, 0.7734], ["O", 0.558, 0.5599, 0.8775], ["O", 0.4092, 0.2947, 0.6783], ["Sm", 0.7505, 0.8485, 0.2275], ["O", 0.9073, 0.7322, 0.2297], ["O", 0.6195, 0.7997, 0.0935], ["O", 0.0832, 0.8813, 0.9342], ["O", 0.1905, 0.1449, 0.9813], ["O", 0.2984, 0.7865, 0.692], ["Sm", 0.9642, 0.7326, 0.4163], ["Mg", 0.7772, 0.0661, 0.024], ["Mg", 0.3096, 0.4465, 0.704], ["Sm", 0.8712, 0.3558, 0.9443], ["O", 0.548, 0.4713, 0.1412], ["O", 0.1392, 0.265, 0.5198], ["O", 0.9651, 0.4415, 0.5488], ["O", 0.8217, 0.4369, 0.2839], ["O", 0.8199, 0.226, 0.0845], ["O", 0.3968, 0.9315, 0.3528], ["Mg", 0.0144, 0.1913, 0.4256], ["Mg", 0.3645, 0.5582, 0.4948], ["O", 0.37, 0.012, 0.8873], ["Mg", 0.9794, 0.7976, 0.8347], ["Sm", 0.0405, 0.2995, 0.6882], ["Sm", 0.6385, 0.6387, 0.5029], ["Sm", 0.9439, 0.5425, 0.1692], ["O", 0.827, 0.7213, 0.8307], ["O", 0.1979, 0.3495, 0.7949], ["O", 0.0431, 0.2899, 0.2895], ["O", 0.2611, 0.4336, 0.119]]}, "run_times": ["r²SCAN and HSE06 on the channel's crystal in our DFT code (4 atoms): 11 s on 16 vCPUs (Intel Xeon).", "melt, quench and vibrations of the glass with PET-MAD, 6 runs (101 atoms): 1,497 to 2,161 s each on 4 vCPUs (AMD EPYC).", "r²SCAN relaxation of the glass in our DFT code, 6 runs (101 atoms): 133 to 347 s each on 16 vCPUs (Intel Xeon).", "levels of the glass in our DFT code, once with HSE06 and twice with dielectric-dependent PBE0, 6 runs (101 atoms): 343 to 809 s each on 16 vCPUs (Intel Xeon).", "melt and quench of the insulator on the channel with PET-MAD, 10 runs (285 atoms): 1,226 to 1,801 s each on 16 vCPUs (AMD EPYC, Intel Xeon).", "r²SCAN relaxation of the stack in our DFT code, 10 runs (375 atoms): 490 to 1,207 s each on 16 vCPUs (Intel Xeon)."]}